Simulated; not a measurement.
{"formula": "AgAlO2", "space_group": "R-3m", "property": "point defect", "of": {"defect": "interstitial O"}, "method": {"name": "r²SCAN supercell at one k-point, searched from several starting structures in PBEsol, corrected for its size, and set against HSE06's band edges", "program": "VASP 6.6.1, with our DFT code for the band edges and the permittivity, and pydefect 0.10.1 for the correction", "known_error": "This sort of defect wasn't checked systematically, but donors' levels deeper than 0.1 eV were 0.4 eV from measured ones on average, and anion vacancies' 0.6 eV; formation energies were 0.5 eV off for Schottky and Frenkel pairs, nearly all in halides, and a like calculation of neutral oxygen vacancies was 0.8 eV off."}, "notes": ["Charges from 0 to −2 were calculated, in a supercell of 72 atoms whose images lie 9.5 Å apart. There, at one mean-value k-point, away from Γ, VASP relaxed ten defect structures with PBEsol, and then, with r²SCAN, the best at each charge that the defect held. A relaxation stops, often at its first step in the second functional, once it is predicted to gain under 4 meV more in the first or 8 meV in the second, and that gain is counted. One that runs out of steps may have up to 50 meV left. The size correction (after Kumagai and Oba) uses a static permittivity of 8.1 to 11.0 by axis.", "The remaining notes are on the crystal's structure and ground state.", "r²SCAN puts Cu's and Ag's filled d levels too high, so such a compound's gap is typically 0.8 to 1.5 eV too narrow, and can close."], "caution": "Some of these results are doubtful; see the notes after them.", "values": {"host_band_gap_eV": 2.8, "stable_charges": [0, -1, -2], "further_charges_may_be_stable": true, "transition_levels": [{"charges": "0/-1", "above_valence_band_eV": 2.28, "below_conduction_band_eV": 0.52}, {"charges": "-1/-2", "above_valence_band_eV": 2.33, "below_conduction_band_eV": 0.48}], "formation_energy_with_fermi_level_at_valence_band_top_eV": {"0": 3.6, "-1": 5.88, "-2": 8.21}, "formation_energy_with_fermi_level_in_mid_gap_eV": 3.6, "growth_for_these_energies": {"chemical_potentials_from_elements_at_0_K_eV": {"O": -0.91}, "in_equilibrium_with": ["elemental Ag", "solid Al₂O₃ from the Materials Project"]}, "unpaired_electrons": {"0": 0, "-1": 1, "-2": 0}, "capture_of_a_carrier": {"charge_before": -1, "captures": "hole", "zero_phonon_line_eV": 2.28, "relaxation_energy_eV": 1.1, "mean_phonon_energy_meV": null, "huang_rhys_factor": null, "classical_barrier_to_nonradiative_capture_eV": null, "emission_peak_if_radiative_eV": 1.18, "emission_width_at_300_K_eV": 0.58}}, "structure": {"cell": {"a": 2.88, "c": 18.39}, "sites": [["Ag", "3a", 0, 0, 0], ["Al", "3b", 0, 0, 0.5], ["O", "6c", 0, 0, 0.1148]], "relaxed_in": "r²SCAN", "starting_structure": "a calculated one from the Materials Cloud three-dimensional crystals database, as copied in the data set Massive Atomic Diversity"}, "ground_state": {"method": "r²SCAN", "program": "our DFT code", "energy_above_hull_meV_per_atom": 0, "magnetic_order": "none"}, "notes_on_the_results": {"notes": ["Aligned by the mean electrostatic potential, HSE06's valence-band top lies 0.72 eV below r²SCAN's, and its conduction-band bottom 0.23 eV above r²SCAN's, whose gap is 1.86 eV with the supercell's settings. Unless it is said below, a deep level stays put while those edges move, so its depth changes by that edge's shift.", "At a charge of −2, it has 1 Al at 1.74 Å and 3 Ag at 2.13 Å, and one Al atom has moved 1.0 Å towards it. At a charge of −1, with one unpaired electron and 40% of the atoms' spin on one O, it has 1 Al at 2.01 Å, 3 Ag at 2.05 to 2.19 Å and 2 O at 2.32 Å. At a charge of 0, it has 1 O at 1.45 Å.", "By these energies the crystal can't form from O₂ at 1000 K and 1 bar (−1.10 eV for O), so the growth that needs the least of that gas is taken, whether or not it is the best. From its element at 0 K, whatever else that would form, it costs 0.91 eV less.", "At a charge of −1 the defect can capture a hole from the valence-band top, which frees 2.28 eV. The atoms then rearrange, by 19.0 amu^½ Å in mass-weighted distance, and give 1.10 eV to phonons, so the emission peaks at 1.18 eV. Of that relaxation, 0.16 eV is the correction for the cell's size, mostly for the ions' polarisation beyond it. The motion and its forces are only those within the cell. An atom moves by 1.5 Å or more, so that distance is too long if a like site lies nearer. By the forces that set off that motion, the phonons' mean energy is 21 meV, and so the Huang–Rhys factor is 53. That makes the band 0.35 eV wide at half its height in the cold, and 0.58 eV at 300 K. The two states' parabolas cross 0.32 eV up, which is the classical barrier to capture without light. Any error in HSE06's gap passes into these energies. One pair of parabolas doesn't describe so long a move, so the phonons' energy, the Huang–Rhys factor and the barrier can't be trusted. In our tests in GaN, this method's emission peaks were 0.15 to 0.9 eV too low.", "No run was made at a positive charge, since the search stops where PBEsol shows no level of the defect's own for more holes, so such a state isn't ruled out.", "The charge −1 is stable by only 0.02 eV, which is within this method's error, so it may not be stable at all. Each charge's spin was chosen in PBEsol, at a k-point that splits degenerate levels, so a higher one may be the true one. Only its likeliest places were calculated, so a lower one may have been missed. Only the nearest neighbours are listed, so longer bonds may be left out. HSE06 often makes so wide a gap too narrow, by a few tenths of an eV or, in the widest, by over 2 eV, so levels may lie further from one edge or both than is given, and one just inside the true gap may be missed. The edges' error also passes into the formation energies of charged states, and of those with a shallow or localised carrier."]}, "run_times": {"this_property": ["Our DFT code, r²SCAN single point (4 atoms, 256 k-points): 3 s on 4 vCPUs (AMD EPYC).", "Our DFT code, HSE06 single point with band energies (4 atoms, 256 k-points, bands at 2 k-points): 15 s on 16 vCPUs (AMD EPYC).", "Our DFT code, r²SCAN single point with band energies (4 atoms, 400 k-points, bands at 4 k-points): 5 s on 4 vCPUs (AMD EPYC).", "Our DFT code, r²SCAN DFPT Γ-point phonons, permittivity and Born charges with their ground state (4 atoms, 256 k-points, 256-point k-mesh for the density and further k-points of its own for the field's response): 12 s on 4 vCPUs (AMD EPYC).", "pydefect, finite-size charge corrections, 12 runs: 2 to 6 s each on 4 vCPUs, summing to 37 s.", "Its runs, timed or not, include those on the perfect crystal, and any on an element, but not those behind its hull of competing phases."]}}